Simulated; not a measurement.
{"formula": "Rb3(B12H12)Br", "space_group": "R-3m", "property": "Bader charges", "method": {"name": "r²SCAN, with Bader's analysis of the density", "program": "our DFT code", "known_error": "In our tests on over 100 crystals, our DFT code's and VASP's mean charges of an element differed by 0.01 e in the median, and by about 0.3 e at most, in perchlorates, where our DFT code's match a calculation with all the electrons."}, "notes": ["A Bader charge is not an oxidation state: in a salt it's usually smaller, and in an alloy it also counts how the atoms share the space.", "Our own script averages the atoms' charges, and gives any maximum of the density on a bond between two like atoms of a non-metal or metalloid to those atoms.", "The remaining notes are on the crystal's structure and ground state.", "The gap in r²SCAN is typically 20 to 30% too narrow, by our tests."], "values": {"mean_charges_e": {"Rb": 0.88, "B": 0.5, "H": -0.65, "Br": -0.83}, "mean_basin_volumes_Å3": {"Rb": 28.3, "B": 6.7, "H": 10.9, "Br": 43.6}}, "structure": {"cell": {"a": 10.175, "c": 11.386}, "sites": [["Rb", "9d", 0.5, 0, 0.5], ["B", "18h", 0.058, 0.942, 0.3822], ["B", "18h", 0.0941, 0.9059, 0.528], ["H", "18h", 0.0991, 0.9009, 0.2988], ["H", "18h", 0.1608, 0.8392, 0.5493], ["Br", "3a", 0, 0, 0]], "relaxed_in": "r²SCAN", "starting_structure": "a calculated one from the Materials Project"}, "ground_state": {"method": "r²SCAN", "program": "our DFT code", "energy_above_hull_meV_per_atom": 0, "magnetic_order": "none"}, "run_times": {"this_property": ["Our DFT code, r²SCAN single point with Bader charges (28 atoms, 128 k-points): 26 s on 4 vCPUs (AMD EPYC)."]}}